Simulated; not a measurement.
{"material": "amorphous Co₆₀Hf₁₉B₁₆Si₅", "nominal_atomic_percent": {"B": 16.0, "Co": 60.0, "Hf": 19.0, "Si": 5.0}, "how_its_cells_were_made": "The learned potential PET-OMat-S 1.0 cooled 4 melts of about 100 atoms (starting temperature 3400 to 4000 K) at 95 to 110 K/ps, with its pressure corrected to DFT's, to 45% of their starting temperature, and then to 300 K in a few ps. VASP, in r²SCAN at one k-point, with collinear spin from a ferromagnetic start, then relaxed each glass's atoms and volume at 0 K. So fast a quench leaves more disorder than a real glass has, and the composition may really crystallise or unmix.", "cell": "Number 1 of 4. One cell's values scatter about the glass's.", "atoms_in_the_cell": {"B": 16, "Co": 60, "Hf": 19, "Si": 5}, "structure": {"method": "A learned potential's quench, relaxed in r²SCAN by VASP.", "cubic_cell_side_angstrom": 10.571, "positions_angstrom": {"B": [[4.27, 7.52, 6.18], [8.62, 7.12, 7.32], [0.34, 2.78, 6.51], [8.9, 0.71, 0.31], [9.12, 9.52, 0.05], [5.07, 5.18, 2.31], [10.41, 8.9, 4.82], [10.07, 7.26, 8.35], [2.89, 5.7, 9.07], [1.81, 1.53, 0.23], [0.77, 10.07, 7.65], [5.6, 0.81, 6.56], [4.55, 8.09, 0.96], [2.41, 7.32, 3.3], [9.93, 5.99, 3.76], [1.61, 4.3, 2.0]], "Co": [[8.86, 5.66, 8.83], [6.56, 4.27, 9.19], [9.77, 7.23, 0.05], [8.12, 8.32, 8.89], [1.94, 1.82, 5.69], [1.36, 9.18, 3.31], [7.66, 2.63, 3.35], [2.3, 0.44, 1.86], [2.79, 6.0, 5.42], [2.37, 5.31, 0.41], [7.51, 5.56, 6.63], [0.04, 8.93, 9.27], [8.26, 0.05, 2.15], [1.29, 9.82, 5.75], [8.91, 7.33, 4.98], [3.74, 3.76, 5.33], [4.56, 2.5, 7.52], [9.2, 3.32, 5.63], [5.92, 9.41, 1.77], [4.92, 5.67, 0.04], [0.87, 5.91, 9.04], [8.63, 9.67, 4.72], [5.95, 10.19, 8.3], [5.59, 2.15, 9.9], [1.05, 1.64, 8.04], [7.11, 10.46, 10.34], [0.14, 10.54, 1.0], [7.76, 8.37, 0.86], [6.17, 6.79, 1.66], [7.36, 8.25, 3.31], [3.59, 6.64, 1.8], [6.84, 1.83, 8.06], [1.65, 3.42, 9.86], [10.45, 1.94, 10.17], [4.36, 1.55, 5.19], [5.22, 5.54, 5.39], [4.78, 9.58, 5.81], [2.72, 2.36, 3.51], [8.18, 2.46, 9.96], [10.16, 0.86, 6.22], [7.49, 0.11, 6.54], [3.24, 1.83, 9.34], [5.85, 8.27, 9.96], [2.89, 8.37, 4.96], [1.66, 10.45, 9.59], [4.43, 1.0, 2.56], [3.65, 9.13, 2.51], [3.25, 4.93, 3.29], [3.52, 7.44, 9.81], [0.81, 7.14, 4.69], [6.33, 1.48, 1.45], [5.28, 3.33, 3.35], [9.57, 4.2, 2.86], [0.92, 2.51, 1.76], [10.33, 3.58, 8.36], [0.93, 6.14, 2.41], [4.46, 8.45, 8.02], [8.63, 6.24, 1.88], [4.11, 4.03, 9.35], [9.82, 8.76, 6.84]], "Hf": [[10.23, 5.6, 6.52], [6.22, 0.14, 4.06], [3.72, 3.1, 1.16], [4.21, 10.4, 10.56], [6.42, 3.07, 5.76], [1.02, 4.04, 4.38], [2.3, 4.05, 7.41], [0.21, 0.84, 3.61], [1.74, 8.22, 0.76], [3.21, 0.16, 7.36], [9.15, 0.36, 8.51], [4.96, 7.38, 3.82], [9.76, 8.45, 2.5], [1.96, 7.7, 7.49], [7.47, 5.37, 4.06], [6.98, 4.07, 1.23], [5.07, 5.9, 7.83], [10.21, 4.6, 0.4], [6.76, 8.14, 6.3]], "Si": [[7.31, 6.4, 10.24], [9.18, 2.25, 1.66], [8.2, 3.7, 7.75], [8.43, 1.33, 4.92], [3.02, 0.01, 4.28]]}}, "density": {"method": "The volume that VASP's r²SCAN gave after the learned potential's quench.", "known_error": "Against 31 measured amorphous metals it was 3% high on average, and its root-mean-square error in a change was 9%.", "g_per_cm3": 10.2}}